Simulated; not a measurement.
{"formula": "Sr2Rh12P7", "space_group": "P-3", "property": "electric field gradients and quadrupole couplings", "method": {"name": "r²SCAN", "program": "dft", "known_error": "In our tests on 74 crystals, 83 quadrupole couplings of various elements lay typically 10% from the measured ones, and within 25% four times in five, though small ones can be far off."}, "notes": ["The gradients are for atoms at rest. Vzz is the tensor's principal value of largest size. A coupling is the size of eQVzz/h, for the isotope's tabulated quadrupole moment Q (Stone, IAEA, INDC(NDS)-0833, 2021). A site's number counts its element's sites in the structure's order."], "caution": "Some of these results are doubtful; see the notes after them.", "structure": {"cell": {"a": 9.616, "c": 3.866}, "sites": [["Sr", "2d", "1/3", "2/3", 0.2469], ["Rh", "6g", 0.0602, 0.4415, 0.7487], ["Rh", "6g", 0.1098, 0.2575, 0.2488], ["P", "1a", 0, 0, 0], ["P", "6g", 0.1114, 0.7109, 0.7449]], "relaxed_in": "r²SCAN", "starting_structure": "a calculated one from the Alexandria database"}, "values": {"sites": {"Sr": {"Vzz_1e21_V_per_m2": 0.82, "asymmetry": 0.0, "Vzz_axis": "along c", "isotope": "87Sr", "quadrupole_coupling_size_MHz": 6.04, "highest_NQR_line_MHz": 1.01}, "Rh1": {"Vzz_1e21_V_per_m2": -4.18, "asymmetry": 0.27}, "Rh2": {"Vzz_1e21_V_per_m2": 2.31, "asymmetry": 0.99}, "P1": {"Vzz_1e21_V_per_m2": 5.92, "asymmetry": 0.0}, "P2": {"Vzz_1e21_V_per_m2": -2.45, "asymmetry": 0.76}}}, "ground_state": {"method": "r²SCAN", "program": "dft", "energy_above_hull_meV_per_atom": 32, "magnetic_order": "none"}, "notes_on_the_results": {"notes": ["At Rh1, Rh2, P1 and P2, a coarser mesh of k-points may change the gradient by up to a quarter, or by 0.04 × 10²¹ V/m² where it is small.", "Where the asymmetry is near 1, Vzz's sign and axis say little."]}, "run_times": {"this_property": ["r²SCAN single point with electric field gradients, 2 runs (21 atoms): 14 s (325 k-points) and 22 s (648 k-points) on 16 vCPUs (AMD EPYC)."]}}